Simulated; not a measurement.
{"title": "Next cycle's ligand exchange, on α-cristobalite SiO₂(101) with 4.9 single silanols per nm²: first ZrCl₄ binds at O–H and loses Cl as HCl; then H₂O replaces the grafted group's Cl with OH, releasing HCl (three times); and in this step TiCl₄ binds at the grafted group's O–H and loses Cl as HCl", "sort": "next cycle's ligand exchange", "process": "Steps of this sort occur in a precursor's half-cycle of atomic layer deposition. These molecules and this surface are one of many combinations that were calculated for comparison, and need not be a working process.", "equation": "Zr–O–H* + TiCl₄ → Zr–O–TiCl₃* + HCl", "notation": "A star marks what is bound to the surface. The atoms before a grafted atom count the surface's hydrogens that its ligands have taken, and it may be bonded to more.", "surface": "α-cristobalite SiO₂(101) with 4.9 single silanols per nm², carrying the product of O–H* + ZrCl₄ → O–ZrCl₃* + HCl, and then of O–ZrCl₃* + H₂O → O–ZrCl₂(OH)* + HCl, and then of O–ZrCl₂(OH)* + H₂O → O–ZrCl(OH)₂* + HCl, and then of O–ZrCl(OH)₂* + H₂O → O–Zr(OH)₃* + HCl. Its Zr atom is bonded to one O and one OH of the face's own", "molecules": ["ZrCl₄, zirconium tetrachloride", "H₂O, water", "TiCl₄, titanium tetrachloride", "HCl, hydrogen chloride"], "series": [{"series": "on α-cristobalite SiO₂(101) with 4.9 single silanols per nm²: first ZrCl₄ binds at O–H and loses Cl as HCl; then H₂O replaces the grafted group's Cl with OH, releasing HCl (three times); and in this step MCl₄ binds at the grafted group's O–H and loses Cl as HCl", "what_changes": "the central atom M", "here": "Ti"}, {"series": "on α-cristobalite SiO₂(101) with 4.9 single silanols per nm²: first ZrCl₄ binds at O–H and loses Cl as HCl; then H₂O replaces the grafted group's Cl with OH, releasing HCl (three times); and in this step TiL₄ binds at the grafted group's O–H and loses L as HL", "what_changes": "the ligand L", "here": "Cl"}, {"series": "on α-cristobalite SiO₂(101) with 4.9 single silanols per nm², at a grafted M–OH: TiCl₄ binds at O–H and loses Cl as HCl", "what_changes": "the hydroxide or amide that is grafted beneath", "here": "Zr(OH)₃"}], "method": {"slab": "The slab was cut from the bulk crystal, with two sheets of tetrahedra. Its lowest layers are held at the bulk's places, and their cut bonds are capped with H. Its top was annealed with the learned potential PET-MAD-S 1.6, and r²SCAN+rVV10 then chose among several forms. The cell has r²SCAN+rVV10's own lattice constants. For this record DFT relaxed all but the 40 held atoms of the slab's 118 (ZrSi₃₂H₁₈O₆₇), in a periodic cell of 12.86 by 12.86 Å at 99° (1.63 nm²) that is 27.5 Å high. Any DFT that went into making the slab beforehand, as for its lattice constants, was done in our DFT code, another plane-wave PAW code.", "dft": "Plane-wave PAW DFT in VASP 6.6.1, with a cutoff of 500 eV, the Γ point alone, Gaussian smearing of 0.01 eV and a dipole correction. Each gas is one molecule in a box, at the same cutoff. The PAW datasets are VASP's Cl_h, H_GW, O_GW_new, Si, Ti_sv_GW and Zr_sv_GW, whose projectors are applied in real space on slabs. Structures were converged on r²SCAN+rVV10's own forces, to 0.03 eV/Å unless a doubt says otherwise, by our optimiser, in which a learned potential only chooses the next point. Each energy is then a single point from a fresh start, with its total moment held at a whole number. Where a closed shell on a slab had orbitals that polarise easily, or a narrow gap, a start with opposed moments was tried too, and a triplet if that won, if the gap was narrow or, in r²SCAN+rVV10, if one atom had filled and empty levels close together. A molecule with a small gap was tried at other total moments. Other methods began from r²SCAN+rVV10's moments, and on a slab kept an open shell's total. The lowest state is given, and that search can miss a lower one. The values in HSE06-D3(BJ), rev-vdW-DF2 and RPBE are such single points on r²SCAN+rVV10's structures, and not those methods' own minima or saddles. RPBE has no dispersion term, so can put a state that dispersion binds, as it does a large adsorbed molecule, far too high. Short launches in RPBE start each run, seed its spins, and print the charges of r²SCAN+rVV10's orbitals, which they then hold still. Their energies and forces, of which VASP can warn, aren't used.", "search": "Paths were searched with the potential PET-MAD (PET-MAD-S 1.6, learned from r²SCAN without spin), with D3(BJ) added. From 8 choices of reacting atoms it relaxed 224 poses with the bonds half made, tried to climb from 32 of them to saddles, and drove the bonds from 20 other starts, and found 39 paths, repeats included. The choices were of these sorts: at an OH bonded to one Zr, with that group's own hydrogen; at an OH bonded to one Zr, with the proton of a neighbour, an OH bonded to one Zr. A second learned potential made 166 further searches for saddles and relaxed 200 poses of the adsorbed gas. 10 of the lowest paths were then tried in DFT. The record gives one that runs downhill from the gas if there is one, and otherwise the lowest, preferring those without side reactions. Each saddle has a negative curvature in DFT, and was followed down on both sides. A lower path, or another reaction altogether, may exist. Any barrier between the gas and the path's start wasn't searched for in DFT.", "zero_point_terms": "They are harmonic, from the vibrations of 8 atoms at and around the reacting bonds, with all the others held. Each is for r²SCAN+rVV10's own states, and needn't suit a method whose value is between others. DFT's are from central differences of 0.03 Å, which soften the turning of an X–H, so that a free H₂'s or HF's reads up to about 200i cm⁻¹. "}, "known_errors": ["This sort of step missed our check against measurements. Against 4 measured apparent activation energies, of silanes with silica's OH and of water with Al–CH₃, with zero-point terms added, r²SCAN+rVV10 was off by 0.27 eV on average (31% of their mean size), and too low in 2. On the same structures the error was 0.26 eV (30%) in HSE06-D3(BJ), 0.28 eV (33%) in rev-vdW-DF2, 0.48 eV (56%) in RPBE. Of 5 differences over 0.3 eV between those cases, r²SCAN+rVV10 had the right sign in 3, and was off by 0.45 eV (55%) on average. One reference was measured in supercritical CO₂, and one is our slope through two measured rates. No barrier of a metal precursor, or on a nitride, was checked. As a rough test of energies, one molecule's ligand exchanges in r²SCAN+rVV10 released this share of a whole cycle's measured heat, which includes the film's condensation: 72% for Al₂O₃. These checks, and any counts of repeated searches, are from calculations in our DFT code, another code. On our DFT code's structures for 81 cases, VASP's barriers and energies differed from that code's by a mean 0.016 eV in r²SCAN+rVV10 (1.4% of their mean size), by 0.009 eV or less in HSE06-D3(BJ) and RPBE (under 1%), and by 0.031 eV in rev-vdW-DF2 (3%). In the 38 quickest of 64 cases that were repeated whole, r²SCAN+rVV10's values differed by a median 0.013 eV (1%). But three of those searches ended with another path or site, and had values up to fourfold, or 1.5 eV, apart.", "In 97 random steps of this kind, searched with one potential, a second search with twice the tries found a path more than 0.1 eV lower, or one with no barrier, in 16, where barriers averaged 0.9 eV. Three slower ones hadn't ended, and neither search can find a mechanism that wasn't among its routes.", "In our DFT code, a finer k-mesh moved barriers and reaction energies by under 0.01 eV on average (under 1%), and by 0.17 eV at most.", "Energies are electronic ones, extrapolated to no smearing, with no zero-point, thermal or entropy terms and no spin–orbit coupling. They hold for this slab and coverage, and the slab's size wasn't varied for this case."], "doubts": ["Some of these results are doubtful; see the notes after them."], "reacting_bonds": {"site_and_mechanism": "at an OH bonded to one Zr, with that group's own hydrogen", "bonds_to_form": ["H118–Cl121", "Ti119–O116"], "bonds_to_break": ["O116–H118"], "bonds_free_to_break_or_stay": ["Ti119–Cl121"]}, "outcome": "One saddle was found on the path. The path's largest rise is from the adsorbed complex to the products apart.", "values": [{"quantity": "barrier", "definition": "The energy of the saddle less that of the adsorbed complex. The path itself starts 0.04 eV above the latter, and no barrier between those two was calculated.", "eV": {"r²SCAN+rVV10": 1.12, "HSE06-D3(BJ)": 1.23, "rev-vdW-DF2": 1.11, "RPBE": 1.1}, "agreement": "The slab's 3 methods with dispersion span 0.12 eV, or 11% of r²SCAN+rVV10's value.", "zero_point_term_to_add_eV": {"r²SCAN+rVV10": -0.12}}, {"quantity": "saddle's energy from the gas", "definition": "The energy of the saddle less that of the reactants apart. It's negative where the saddle lies below the gas's level.", "eV": {"r²SCAN+rVV10": -0.4, "HSE06-D3(BJ)": -0.33, "rev-vdW-DF2": -0.23, "RPBE": 0.77}, "agreement": "The slab's 3 methods with dispersion agree on the sign, and span 0.17 eV, or 42% of r²SCAN+rVV10's value. RPBE, without dispersion, has the opposite sign to r²SCAN+rVV10.", "zero_point_term_to_add_eV": {"r²SCAN+rVV10": -0.11}}, {"quantity": "reverse barrier", "definition": "The energy of the saddle less that of the path's end.", "eV": {"r²SCAN+rVV10": 0.19, "HSE06-D3(BJ)": 0.25, "rev-vdW-DF2": 0.18, "RPBE": 0.19}, "agreement": "The slab's 3 methods with dispersion span 0.07 eV, or 37% of r²SCAN+rVV10's value.", "zero_point_term_to_add_eV": {"r²SCAN+rVV10": -0.05}}, {"quantity": "largest rise", "definition": "Each method's own largest rise from one state to a later one, between the reactants and the products, among the states that it calculated. In r²SCAN+rVV10 it's from the adsorbed complex to the products apart.", "eV": {"r²SCAN+rVV10": 1.22, "HSE06-D3(BJ)": 1.24, "rev-vdW-DF2": 1.18, "RPBE": 1.1}, "agreement": "The slab's 3 methods with dispersion span 0.06 eV, or 5% of r²SCAN+rVV10's value.", "zero_point_term_to_add_eV": {"r²SCAN+rVV10": -0.12}}, {"quantity": "adsorption energy", "definition": "The energy of the adsorbed complex less that of the reactants apart. It's negative where the gas binds, before it reacts. Only places near the reacting sites were searched.", "eV": {"r²SCAN+rVV10": -1.52, "HSE06-D3(BJ)": -1.56, "rev-vdW-DF2": -1.34, "RPBE": -0.33}, "agreement": "The slab's 3 methods with dispersion agree on the sign, and span 0.22 eV, or 14% of r²SCAN+rVV10's value. RPBE, without dispersion, has the same sign as r²SCAN+rVV10.", "zero_point_term_to_add_eV": {"r²SCAN+rVV10": 0.01}}, {"quantity": "reaction energy", "definition": "The energy of the products apart less that of the reactants apart. It's negative where the step releases energy. The surface after was relaxed from this path's end, and may not be in its lowest form.", "eV": {"r²SCAN+rVV10": -0.29, "HSE06-D3(BJ)": -0.32, "rev-vdW-DF2": -0.16, "RPBE": 0.32}, "agreement": "The slab's 3 methods with dispersion agree on the sign, and span 0.16 eV, or 55% of r²SCAN+rVV10's value. RPBE, without dispersion, has the opposite sign to r²SCAN+rVV10.", "zero_point_term_to_add_eV": {"r²SCAN+rVV10": -0.1}}, {"quantity": "reaction energy to the lowest product found", "definition": "The same equation's energy, to the lowest product of a separate search over sites and conformers, which a learned potential proposed and DFT relaxed. No path to that product was calculated. This case's series take this value. Its route or site, before it relaxed: at an OH on Zr, with the proton of a neighbour, an OH bonded to one Si and one Zr, with the protons on and beside the graft free to move. In it O104 is bonded to Si81 and Zr111; O105 is bonded to H108 and Si82; H108 is bonded to O105; O112 is bonded to H113 and Zr111; H113 is bonded to O112; O114 is bonded to H115, Ti119 and Zr111; H115 is bonded to O114; O116 is bonded to H118, Ti119 and Zr111; H118 is bonded to O116; Ti119 is bonded to O116, O114, Cl123, Cl120 and Cl122.", "eV": {"r²SCAN+rVV10": -0.92, "HSE06-D3(BJ)": -0.98, "rev-vdW-DF2": -0.81, "RPBE": -0.24}, "agreement": "The slab's 3 methods with dispersion agree on the sign, and span 0.17 eV, or 18% of r²SCAN+rVV10's value. RPBE, without dispersion, has the same sign as r²SCAN+rVV10."}, {"quantity": "reaction energy before anything leaves", "definition": "The energy of the path's end less that of the reactants apart.", "eV": {"r²SCAN+rVV10": -0.59, "HSE06-D3(BJ)": -0.58, "rev-vdW-DF2": -0.42, "RPBE": 0.58}, "agreement": "The slab's 3 methods with dispersion agree on the sign, and span 0.17 eV, or 29% of r²SCAN+rVV10's value. RPBE, without dispersion, has the opposite sign to r²SCAN+rVV10.", "zero_point_term_to_add_eV": {"r²SCAN+rVV10": -0.05}}, {"quantity": "desorption energy of what leaves", "definition": "The energy of the products apart less that of the path's end. It includes the surface's relaxation afterwards, and no barrier to it was searched for.", "eV": {"r²SCAN+rVV10": 0.29, "HSE06-D3(BJ)": 0.26, "rev-vdW-DF2": 0.25, "RPBE": -0.26}, "agreement": "The slab's 3 methods with dispersion agree on the sign, and span 0.04 eV, or 14% of r²SCAN+rVV10's value. RPBE, without dispersion, has the opposite sign to r²SCAN+rVV10.", "zero_point_term_to_add_eV": {"r²SCAN+rVV10": -0.05}}], "rate_constants": {"about": "log₁₀ of rates in s⁻¹ over one saddle at one site, by harmonic transition-state theory. Each takes its method's energies, and r²SCAN+rVV10's quantum vibrations of the atoms that the zero-point terms cover, with those under 50 cm⁻¹ raised to that. The spread is that of the methods with dispersion. It isn't the whole error, since tunnelling, other paths, anharmonic motion and the other atoms' entropy are left out. None is given where a barrier is too low for the theory, or from a molecule that the method binds by under 3kT. They haven't been checked against measurements, and aren't rates of growth or etching.", "tables": [{"of": "From the gas over the saddle. It's for a free site and an ideal gas at 1 Torr, and holds while adsorbed molecules mostly desorb again. None is given where they would mostly fill the site. The products lie above this saddle, so the whole step can be far slower.", "rates": [{"celsius": 300, "log10_per_second": {"r²SCAN+rVV10": null, "HSE06-D3(BJ)": null, "rev-vdW-DF2": 3.3, "RPBE": -5.5}}, {"celsius": 400, "log10_per_second": {"r²SCAN+rVV10": 4.2, "HSE06-D3(BJ)": 3.7, "rev-vdW-DF2": 3.0, "RPBE": -4.5}, "spread_in_decades": 1.2}]}, {"of": "From the adsorbed complex over the saddle. The molecule can desorb instead, so this doesn't rank gases by how readily they react. The products lie above this saddle, so the whole step can be far slower.", "rates": [{"celsius": 100, "log10_per_second": {"r²SCAN+rVV10": -1.0, "HSE06-D3(BJ)": -2.5, "rev-vdW-DF2": -0.8, "RPBE": -0.7}, "spread_in_decades": 1.7}, {"celsius": 200, "log10_per_second": {"r²SCAN+rVV10": 1.9, "HSE06-D3(BJ)": 0.7, "rev-vdW-DF2": 2.0, "RPBE": 2.1}, "spread_in_decades": 1.3}, {"celsius": 300, "log10_per_second": {"r²SCAN+rVV10": 3.7, "HSE06-D3(BJ)": 2.7, "rev-vdW-DF2": 3.8, "RPBE": 3.9}, "spread_in_decades": 1.1}, {"celsius": 400, "log10_per_second": {"r²SCAN+rVV10": 5.0, "HSE06-D3(BJ)": 4.2, "rev-vdW-DF2": 5.1, "RPBE": 5.2}, "spread_in_decades": 0.9}]}, {"of": "Backwards from the path's end over the saddle. The molecule can desorb instead, so this doesn't rank gases by how readily they react.", "rates": [{"celsius": 100, "log10_per_second": {"r²SCAN+rVV10": 10.5, "HSE06-D3(BJ)": 9.7, "rev-vdW-DF2": 10.6, "RPBE": null}, "spread_in_decades": 0.9}, {"celsius": 200, "log10_per_second": {"r²SCAN+rVV10": 10.9, "HSE06-D3(BJ)": 10.3, "rev-vdW-DF2": 11.0, "RPBE": null}, "spread_in_decades": 0.7}, {"celsius": 300, "log10_per_second": {"r²SCAN+rVV10": 11.2, "HSE06-D3(BJ)": 10.6, "rev-vdW-DF2": 11.3, "RPBE": null}, "spread_in_decades": 0.7}, {"celsius": 400, "log10_per_second": {"r²SCAN+rVV10": 11.4, "HSE06-D3(BJ)": 10.9, "rev-vdW-DF2": 11.4, "RPBE": null}, "spread_in_decades": 0.5}]}]}, "notes": ["In the search for the lowest product the protons around the graft could move. So its bridging O usually keeps an H, with a neighbouring group having lost one instead, and the graft can gain a further bond to the surface. The equation shows neither.", "HSE06-D3(BJ)'s exact exchange is on VASP's coarser grid (PRECFOCK = Fast). "], "states": {"about": "All of these are r²SCAN+rVV10's, unless a key names another method. An atom's number is its place in the cell, and a bonded neighbour is any atom within about 1.3 times the sum of the covalent radii, which at a saddle can be a mere contact. Energies count from the surface before the step, with any arriving gas far away. An imaginary wavenumber is from DFT's curvature along a direction that the optimiser's model gave, so its size is roughly a lower limit. Stiff vibrations are the harmonic ones above 1300 cm⁻¹, of the atoms around the reacting bonds alone. A slab's gap and edges are those of the whole thin slab at its k-points, surface states and underside included, so they aren't the material's own. Where a molecule has no bound empty level, its LUMO is a state of its box. The dipole is the whole cell's, and is positive where its positive end is on top. Bader's charges are from VASP's smooth valence density, in basins that critic2 found, and in tests lay up to 0.23 e from those of our DFT code (about 6% of Si's, and 10% of H's). ", "in_order": [{"state": "the surface before the step", "is": "a minimum", "lengths_Å": {"O116–H118": 0.96}, "stiff_vibrations_per_cm": [3800], "bonded_neighbours_Å": {"O116": "H118 0.96, Zr111 2.05", "H118": "O116 0.96"}, "bader_charges_e": {"O116": -1.35, "H118": 0.68}, "gap_eV": {"r²SCAN+rVV10": 6.41, "HSE06-D3(BJ)": 7.47}, "band_edges_from_the_vacuum_eV": {"r²SCAN+rVV10": {"highest_filled": -7.67, "lowest_empty": -1.26}, "HSE06-D3(BJ)": {"highest_filled": -8.6, "lowest_empty": -1.13}}, "dipole_e_Å": 0.38}, {"state": "the arriving gas", "is": "a molecule of TiCl₄", "lengths_Å": {"Ti119–Cl121": 2.17}, "bonded_neighbours_Å": {"Ti119": "Cl123 2.17, Cl122 2.17, Cl120 2.17, Cl121 2.17", "Cl121": "Ti119 2.17"}, "bader_charges_e": {"Ti119": 2.01, "Cl121": -0.5}, "homo_lumo_gap_eV": {"r²SCAN+rVV10": 4.08, "HSE06-D3(BJ)": 5.12}}, {"state": "the adsorbed complex", "is": "a minimum off the path, the lowest that was found with the gas whole, which may lie at another site", "energy_eV": -1.52, "lengths_Å": {"Ti119–Cl121": 2.21, "Ti119–O112": 1.89, "Cl123–Zr111": 2.62}, "stiff_vibrations_per_cm": [3805], "bonded_neighbours_Å": {"Zr111": "O114 1.91, O98 1.99, O116 2.01, O112 2.23, O104 2.41, Cl123 2.62", "O112": "H113 1.00, Ti119 1.89, Zr111 2.23", "Ti119": "O112 1.89, Cl122 2.20, Cl121 2.21, Cl120 2.22, Cl123 2.56", "Cl121": "Ti119 2.21", "Cl123": "Ti119 2.56, Zr111 2.62"}, "bader_charges_e": {"Zr111": 2.67, "O112": -1.29, "Ti119": 2.1, "Cl121": -0.52, "Cl123": -0.68, "sum over the atoms from the gas": -0.16}, "gap_eV": {"r²SCAN+rVV10": 3.35, "HSE06-D3(BJ)": 4.43}, "dipole_e_Å": -0.18, "other_bonds_since_the_reactants": "Zr111–Cl123 and O112–Ti119 formed"}, {"state": "the path's start", "is": "a minimum", "energy_eV": -1.48, "lengths_Å": {"H118–Cl121": 2.74, "Ti119–O116": 2.05, "O116–H118": 0.97, "Ti119–Cl121": 2.2}, "other_bonds_since_the_reactants": "Zr111–Cl120 and O114–Ti119 formed, and Ti119–Cl120 parted"}, {"state": "the saddle", "is": "a saddle", "energy_eV": -0.4, "lengths_Å": {"H118–Cl121": 1.39, "Ti119–O116": 1.89, "O116–H118": 1.5, "Ti119–Cl121": 2.64}, "angles_deg": {"O116–H118–Cl121": 144, "Ti119–Cl121–H118": 59, "H118–O116–Ti119": 83, "Cl121–Ti119–O116": 73}, "imaginary_wavenumber_per_cm": 370, "stiff_vibrations_per_cm": [1733], "bonded_neighbours_Å": {"O116": "Ti119 1.89, Zr111 2.09", "H118": "Cl121 1.39", "Ti119": "O116 1.89, O114 2.15, Cl123 2.20, Cl122 2.24, Cl120 2.36, Cl121 2.64", "Cl121": "H118 1.39, Ti119 2.64"}, "bader_charges_e": {"O116": -1.2, "H118": 0.45, "Ti119": 2.14, "Cl121": -0.45}, "gap_eV": {"r²SCAN+rVV10": 3.24, "HSE06-D3(BJ)": 4.34}, "dipole_e_Å": -0.32, "other_bonds_since_the_reactants": "Zr111–Cl120 and O114–Ti119 formed"}, {"state": "the path's end", "is": "a minimum", "energy_eV": -0.59, "lengths_Å": {"H118–Cl121": 1.3, "Ti119–O116": 1.8, "O116–H118": 2.92, "Ti119–Cl121": 2.74}, "stiff_vibrations_per_cm": [2752], "bonded_neighbours_Å": {"O116": "Ti119 1.80, Zr111 2.07", "H118": "Cl121 1.30", "Ti119": "O116 1.80, O114 2.16, Cl123 2.21, Cl122 2.28, Cl120 2.37, Cl121 2.74", "Cl121": "H118 1.30, Ti119 2.74"}, "bader_charges_e": {"O116": -1.15, "H118": 0.36, "Ti119": 2.14, "Cl121": -0.33}, "gap_eV": {"r²SCAN+rVV10": 3.16, "HSE06-D3(BJ)": 4.29}, "dipole_e_Å": -0.51, "other_bonds_since_the_reactants": "Zr111–Cl120 and O114–Ti119 formed"}, {"state": "the surface after the step", "is": "a minimum", "lengths_Å": {"Ti119–O116": 1.74}, "bonded_neighbours_Å": {"O116": "Ti119 1.74, Zr111 2.13", "Ti119": "O116 1.74, O114 2.19, Cl123 2.22, Cl122 2.22, Cl120 2.37"}, "bader_charges_e": {"O116": -1.1, "Ti119": 2.11}, "gap_eV": {"r²SCAN+rVV10": 3.53, "HSE06-D3(BJ)": 4.63}, "band_edges_from_the_vacuum_eV": {"r²SCAN+rVV10": {"highest_filled": -7.69, "lowest_empty": -4.16}, "HSE06-D3(BJ)": {"highest_filled": -8.31, "lowest_empty": -3.68}}, "dipole_e_Å": -0.17, "other_bonds_since_the_reactants": "Zr111–Cl120 and O114–Ti119 formed"}, {"state": "the leaving gas", "is": "a molecule of HCl", "lengths_Å": {"H118–Cl121": 1.28}, "stiff_vibrations_per_cm": [2977], "bonded_neighbours_Å": {"H118": "Cl121 1.28", "Cl121": "H118 1.28"}, "bader_charges_e": {"H118": 0.3, "Cl121": -0.3}, "homo_lumo_gap_eV": {"r²SCAN+rVV10": 7.79, "HSE06-D3(BJ)": 8.31}}]}, "structures": {"about": "Positions in Å of the reacting groups and the atoms that hold them, with the vacuum along +z. The slab is periodic in its plane, so two bonded atoms may be printed a cell apart. The minima and saddles are r²SCAN+rVV10's.", "the path's start": "Zr111 2.76 11.34 15.35; O114 1.62 10.43 16.81; O116 3.02 9.14 15.15; H118 2.32 8.73 14.63; Ti119 2.76 8.67 17.14; Cl120 4.59 10.67 17.01; Cl121 1.13 7.28 16.64; Cl122 2.43 9.08 19.30; Cl123 4.47 7.29 17.25", "the saddle": "Zr111 2.79 11.36 15.25; O114 1.87 10.53 16.88; O116 3.43 9.37 15.36; H118 2.45 8.24 15.46; Ti119 3.50 9.17 17.24; Cl120 4.74 11.18 17.30; Cl121 1.86 7.33 16.32; Cl122 2.63 9.02 19.30; Cl123 5.21 7.79 17.42", "the path's end": "Zr111 2.73 11.31 15.25; O114 1.72 10.38 16.75; O116 3.39 9.34 15.25; H118 1.51 7.12 14.93; Ti119 3.34 8.96 17.01; Cl120 4.57 10.95 17.37; Cl121 1.54 7.05 16.23; Cl122 2.33 8.62 19.02; Cl123 4.98 7.49 17.18"}, "notes_on_the_results": {"doubts": ["By the path's start, Zr111–Cl120 and O114–Ti119 formed, and Ti119–Cl120 parted too. The equation doesn't show that, and the energies include it.", "This path's product lies 0.6 eV above the lowest that was found in r²SCAN+rVV10, so the rise to it is this path's alone, and the step's may be far lower."]}, "run_times": ["search for the lowest product with the learned potential PET-MAD and D3(BJ), 5 runs (117 to 123 atoms): 353 to 877 s each on 16 vCPUs (AMD EPYC, Intel Xeon).", "first guesses at the step's saddles with the learned potential PET-MAD and D3(BJ), 5 runs (117 to 123 atoms): 393 to 599 s each on 16 vCPUs (AMD EPYC).", "relaxations with a learned potential, and not DFT, 6 runs (115 to 123 atoms): 21 to 68 s each on one shared H100.", "checks of the proposed structures with the learned potential PET-MAD and D3(BJ), 6 runs (117 to 123 atoms): 30 to 577 s each on 8 vCPUs (AMD EPYC, Intel Xeon).", "r²SCAN+rVV10 relaxation in VASP, with the learned potential PET-MAD choosing the steps, 31 runs (112 to 123 atoms): 310 to 1,035 s each on 32 vCPUs (AMD EPYC, Intel Xeon).", "r²SCAN+rVV10 single point in VASP, after a rough start in RPBE, 34 runs (112 to 123 atoms): 266 to 1,697 s each on 32 vCPUs (AMD EPYC, Intel Xeon).", "r²SCAN+rVV10 relaxation of a molecule in VASP, with the learned potential PET-MAD choosing the steps, 4 runs (2 to 5 atoms): 79 to 318 s each on 8 vCPUs (AMD EPYC, Intel Xeon).", "r²SCAN+rVV10 single point of a molecule in VASP, after a rough start in RPBE, 4 runs (2 to 5 atoms): 86 to 210 s each on 8 vCPUs (AMD EPYC, Intel Xeon).", "search for the step's paths with the learned potential PET-MAD and D3(BJ) (123 atoms): 3,747 s on 16 vCPUs (AMD EPYC).", "searches for saddles and their ends with a learned potential, and not DFT, 3 runs (123 atoms): 18 to 162 s each on one shared H100.", "turning groups about their bonds, with no energies: 2 s on 4 vCPUs (Intel Xeon).", "r²SCAN+rVV10 search for saddles and their ends in VASP, with the learned potential PET-MAD choosing the steps (123 atoms): 12,254 s on 32 vCPUs (AMD EPYC).", "relaxations with the learned potential PET-MAD and D3(BJ), 2 runs (121 atoms): 56 to 288 s each on 16 vCPUs (AMD EPYC, Intel Xeon).", "rev-vdW-DF2 single point in VASP, after a rough start in RPBE, 6 runs (118 to 123 atoms): 683 to 1,065 s each on 16 vCPUs (AMD EPYC, Intel Xeon).", "RPBE single point in VASP, after a rough start in RPBE, 6 runs (118 to 123 atoms): 466 to 565 s each on 16 vCPUs (AMD EPYC, Intel Xeon).", "HSE06-D3(BJ) single point in VASP, after a rough start in RPBE, 6 runs (118 to 123 atoms): 624 to 2,697 s each on 32 vCPUs (AMD EPYC, Intel Xeon).", "rev-vdW-DF2 single point of a molecule in VASP, after a rough start in RPBE, 2 runs (2 to 5 atoms): 31 to 841 s each on 8 vCPUs (AMD EPYC, Intel Xeon).", "RPBE single point of a molecule in VASP, after a rough start in RPBE, 2 runs (2 to 5 atoms): 15 to 155 s each on 8 vCPUs (AMD EPYC, Intel Xeon).", "HSE06-D3(BJ) single point of a molecule in VASP, after a rough start in RPBE, 2 runs (2 to 5 atoms): 19 to 67 s each on 8 vCPUs (AMD EPYC, Intel Xeon).", "r²SCAN+rVV10 force constants by finite differences in VASP, 5 runs (118 to 123 atoms): 1,983 to 6,923 s each on 32 vCPUs (AMD EPYC, Intel Xeon).", "r²SCAN+rVV10 force constants by finite differences in VASP, 2 runs (2 to 5 atoms): 250 to 1,065 s each on 8 vCPUs (Intel Xeon)."]}